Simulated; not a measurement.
{"formula": "Ba5Sr5In2", "space_group": "C2/m", "property": "electric field gradients and quadrupole couplings", "method": {"name": "r²SCAN", "program": "dft", "known_error": "These runs use the DFT code's usual PAW data, as the ground state did."}, "notes": ["The gradients are for atoms at rest. Vzz is the tensor's principal value of largest size. A coupling is the size of eQVzz/h, for the isotope's tabulated quadrupole moment Q (Stone, IAEA, INDC(NDS)-0833, 2021). A site's number counts its element's sites in the structure's order.", "Spin–orbit coupling is left out, which can move the gradients at and beside In. In our tests it moved some heavy elements' by next to nothing, and Bi's in Bi₂Se₃ by over half.", "The gradients are those of the magnetic state, whose order, uneven filling of the orbitals or slight distortion can give a site a gradient or an asymmetry that the structure's symmetry forbids. Where it makes a site's atoms differ, the largest is given. An NQR line leaves out the hyperfine field of that order, which would split it."], "caution": "Some of these results are doubtful; see the notes after them.", "structure": {"cell": {"a": 19.034, "b": 5.951, "c": 12.556, "beta": 120.37}, "sites": [["Ba", "2a", 0, 0, 0], ["Ba", "4i", 0.1166, 0, 0.8093], ["Ba", "4i", 0.1694, 0, 0.5071], ["Sr", "2d", 0, 0.5, 0.5], ["Sr", "4i", 0.2403, 0, 0.17], ["Sr", "4i", 0.4267, 0, 0.7877], ["In", "4i", 0.3603, 0, 1.0019]], "relaxed_in": "r²SCAN", "starting_structure": "a calculated one from the Alexandria database"}, "values": {"sites": {"Ba1": {"Vzz_1e21_V_per_m2": 10.7, "asymmetry": 0.27, "isotope": "137Ba", "quadrupole_coupling_size_MHz": 60.9, "highest_NQR_line_MHz": 30.8}, "Ba2": {"Vzz_1e21_V_per_m2": 6.3, "asymmetry": 0.41, "isotope": "137Ba", "quadrupole_coupling_size_MHz": 36.0, "highest_NQR_line_MHz": 18.5}, "Ba3": {"Vzz_1e21_V_per_m2": -3.28, "asymmetry": 0.93, "isotope": "137Ba", "quadrupole_coupling_size_MHz": 18.7, "highest_NQR_line_MHz": 10.6}, "Sr1": {"Vzz_1e21_V_per_m2": -1.89, "asymmetry": 0.93, "isotope": "87Sr", "quadrupole_coupling_size_MHz": 13.9, "highest_NQR_line_MHz": 2.15}, "Sr2": {"Vzz_1e21_V_per_m2": 2.11, "asymmetry": 0.15, "isotope": "87Sr", "quadrupole_coupling_size_MHz": 15.6, "highest_NQR_line_MHz": 2.59}, "Sr3": {"Vzz_1e21_V_per_m2": 5.83, "asymmetry": 0.46, "isotope": "87Sr", "quadrupole_coupling_size_MHz": 43.0, "highest_NQR_line_MHz": 7.04}, "In": {"Vzz_1e21_V_per_m2": 10.3, "asymmetry": 0.04, "Vzz_axis": "at 50° to its shortest bond (to Sr)", "isotope": "115In", "quadrupole_coupling_size_MHz": 192, "highest_NQR_line_MHz": 32.0}}}, "ground_state": {"method": "r²SCAN", "program": "dft", "energy_above_hull_meV_per_atom": null, "magnetic_order": "ferrimagnetic"}, "notes_on_the_results": {"notes": ["At Ba1, Ba2, Ba3, Sr1, Sr2 and Sr3, a coarser mesh of k-points may change the gradient by up to a quarter, or by 0.04 × 10²¹ V/m² where it is small.", "Where the asymmetry is near 1, Vzz's sign and axis say little.", "The remaining notes are on the crystal's structure and ground state.", "DFT often gives a metal weak moments that the real one lacks, so this one's may not be real.", "We don't give the energy above the hull, which is in doubt."]}, "run_times": {"this_property": ["r²SCAN single point with electric field gradients (12 atoms, 300 k-points, spin-polarised): 7.0 min on 16 vCPUs (Intel Xeon).", "r²SCAN single point with electric field gradients on a coarser k-mesh as a check (12 atoms, 144 k-points, spin-polarised): 58 s on 16 vCPUs (Intel Xeon).", "Together these used 2.1 vCPU-hours."]}}